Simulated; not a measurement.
{"material": "amorphous SiO₂/largely crystalline HfO₂ with an oxide layer of 50% Ba and 50% Y, at 3.6×10¹⁴ cations/cm²", "family": "thinner and thicker dipole layers between amorphous silica and largely crystalline hafnia", "design": {"dopant": "Y", "codopant": "Ba", "share": 50, "cations": 4}, "added_cations_1e14_per_cm2": {"Ba": 1.81, "Y": 1.81}, "method": "Learned potentials made this structure. NEP89 quenched the two films, and PET-MAD relaxed them, and then, with every mass set to 25 u, melted the middle of the stack at 5000 K, held it at 3200 K for 4.5 ps, cooled it to 1400 K in 9 ps and then to 100 K, and relaxed it. r²SCAN at 500 eV (PAW, Γ point, dipole correction) then relaxed it for up to 12 steps, towards 0.12 eV/Å. Atoms tagged 0 stayed where the potentials put them, and those tagged 2 moved as one body. The undoped stacks' and crystalline oxides' values were calculated beforehand in the DFT code, with the same PAW files. A threshold shift is the vacuum step of a blank, which is the same stack with a layer of HfO₂, less this stack's. The blank's layer has as many cations as this one. What HSE06 adds to the blank is taken from a blank with eight. No cell was tested for whether bonds still join the silica to the hafnia.", "check_against_measurements": "At this dose the method failed its check. With La, Al and Y, mean shifts from the blank were 0.165 V off, where predicting no shift gives 0.166, though the three came out in the measured order. From the stack with no layer, which wasn't the check's zero, they were 0.05 V off. The measured values were interpolated or scaled from other doses, and the other elements and quantities are unchecked at this one. No measured shift was compared for Ba. Measured with Y alone, in other stacks: −0.14 V for 0.1 nm of its oxide, and −0.22 V for 0.7 nm (Zheng et al., IEEE Transactions on Electron Devices, 2022).", "limits": "There is no silicon channel, gate metal or fixed charge, and the layer was put at the interface by hand. The potentials have no explicit long-range electrostatics. PET-MAD's energies favour large dipoles more than r²SCAN's do, so it probably exaggerates differences between layers. The slab's free faces can set its gap. The melt's height is fixed by an assumed volume for each oxide, which the added thickness mostly repeats.", "note": "This is one small glass. Its step scatters from glass to glass by 0.6 to 1.2 V, depending on the layer, so only the mean of many is a prediction. A state's shares are as the DFT code divides it among the atoms, and another division would give other shares.", "zero_of_the_shifts": "The blank only adds HfO₂ to HfO₂, which should shift nothing, yet its vacuum step lies 0.21 ± 0.05 V from that of the stack with no layer, for an unknown cause. So the zero of these shifts is unsure by about that much, and those from the blank were mostly more negative than the measured ones.", "threshold_shift_of_all_cells_V": {"mean": -0.535, "standard_error": 0.074, "cells": 128, "mean_from_the_stack_with_no_layer": -0.322}, "r2SCAN": {"vacuum_step_hafnia_less_silica_eV": 0.3, "slab_gap_eV": 3.499, "highest_filled_state_shares": {"Si": 0.02, "O": 0.94, "Hf": 0.03, "Ba": 0.0, "Y": 0.01}, "lowest_empty_state_shares": {"Si": 0.33, "O": 0.62, "Hf": 0.01, "Ba": 0.03, "Y": 0.01}, "threshold_shift_V": -1.887, "largest_force_left_eV_per_angstrom": 0.115, "dopants": {"Ba": {"effective_coordination_number": 5.59, "oxygen_bond_angstrom": 2.727, "share_of_its_oxygens_on_Si": 0.77, "share_of_its_oxygens_on_Hf": 0.46}, "Y": {"effective_coordination_number": 5.63, "oxygen_bond_angstrom": 2.262, "share_of_its_oxygens_on_Si": 0.45, "share_of_its_oxygens_on_Hf": 0.73}}, "Si_O_Si_bridges": 41, "oxygens_on_one_Si": 13, "O_O_bonds": 0}, "structure_from_the_learned_potentials": {"cell_angstrom": [10.5, 10.5, 28.0], "elements": "Si Si Si Si O Si O O O O O O O O Si O Si O O O O Si Si O Si O Si Si O Si O Si O O Si O O Si Si O Si O O O Si O Si O O O O O O O O Si O O O Si O O O O O O Si O O O Si O O O O Hf Hf Hf O O Hf O Hf O Hf O O Hf O O Hf Hf O O Hf Hf O O Hf Hf O O O O Hf O O Hf O Hf O O Hf O O O O O O O Hf O O O O Hf Hf O O O O O Hf Hf O O O O O O O O Hf Hf O O O O Ba O Y Y Ba", "tags": "101101010100101010011001100100000010100100011100110111110010110101011110122222222111122111122121111111221112212121212212111211212211122212122222111111111", "positions_angstrom": [[7.045, 10.181, 10.57], [0.029, 0.477, 6.231], [5.756, 2.088, 11.764], [1.247, 0.948, 9.76], [0.359, 4.674, 5.592], [9.707, 2.988, 10.784], [9.82, 3.483, 7.614], [10.39, 1.715, 10.099], [0.684, 6.24, 7.801], [8.514, 9.996, 9.819], [0.181, 1.954, 5.579], [3.672, 9.9, 7.883], [6.589, 9.036, 11.561], [10.15, 7.222, 5.603], [4.457, 3.988, 9.507], [7.643, 7.976, 5.681], [10.453, 5.778, 9.157], [6.54, 6.491, 7.479], [8.519, 3.264, 5.311], [5.931, 10.353, 9.317], [2.587, 10.032, 12.96], [5.299, 6.483, 8.49], [2.772, 0.63, 7.282], [5.766, 5.697, 13.464], [2.405, 0.42, 14.428], [7.267, 3.893, 7.533], [9.726, 9.904, 8.752], [5.86, 4.209, 14.146], [4.418, 3.445, 7.982], [9.18, 8.419, 6.107], [9.658, 9.838, 5.431], [4.358, 3.107, 6.412], [4.987, 6.878, 5.4], [2.139, 1.494, 8.51], [1.67, 4.9, 10.791], [1.559, 10.446, 6.439], [4.574, 1.068, 12.192], [0.732, 6.16, 6.171], [6.57, 6.749, 5.89], [5.012, 7.911, 9.217], [3.713, 6.039, 6.063], [9.44, 8.628, 7.726], [3.912, 6.239, 7.667], [5.11, 2.96, 10.54], [4.582, 9.488, 9.189], [1.926, 4.536, 12.288], [8.556, 4.02, 8.488], [9.779, 0.637, 7.675], [7.025, 1.19, 11.292], [2.433, 0.236, 17.362], [2.232, 6.563, 5.67], [2.193, 1.23, 11.02], [5.395, 5.336, 9.614], [1.016, 10.414, 15.152], [8.375, 3.28, 9.891], [2.965, 6.971, 15.626], [7.074, 5.351, 5.24], [8.817, 5.601, 8.811], [9.654, 3.12, 12.313], [9.993, 3.36, 6.002], [0.973, 6.374, 10.332], [0.689, 2.818, 18.796], [3.708, 4.437, 5.715], [0.7, 9.918, 9.47], [3.584, 1.677, 6.323], [0.281, 4.222, 10.021], [7.146, 3.866, 5.908], [2.942, 4.472, 9.898], [3.679, 9.647, 10.566], [2.165, 2.012, 14.011], [3.274, 0.27, 11.713], [5.812, 2.971, 5.678], [4.345, 0.335, 19.08], [0.746, 6.654, 22.707], [7.749, 6.653, 22.7], [4.249, 0.035, 21.229], [5.998, 2.699, 22.33], [7.748, 0.036, 21.231], [5.998, 4.17, 20.937], [9.5, 6.698, 20.744], [9.497, 2.699, 22.337], [2.508, 3.244, 17.136], [0.715, 9.665, 17.168], [7.756, 2.819, 18.887], [2.395, 4.05, 14.215], [5.999, 6.697, 20.744], [9.499, 4.17, 20.946], [4.28, 4.211, 17.456], [5.953, 5.673, 17.137], [4.22, 5.522, 19.094], [7.856, 9.574, 17.556], [7.749, 5.284, 21.227], [7.744, 3.847, 22.757], [0.851, 5.573, 18.934], [0.749, 5.286, 21.233], [7.694, 4.231, 17.41], [5.958, 3.109, 17.169], [0.842, 8.127, 18.691], [0.588, 4.23, 17.299], [2.5, 1.702, 18.657], [2.48, 6.193, 14.321], [4.23, 2.824, 18.929], [2.495, 1.45, 20.747], [2.497, 9.423, 20.946], [9.49, 1.684, 18.641], [0.785, 4.124, 15.281], [0.599, 0.281, 19.063], [0.746, 0.037, 21.233], [6.0, 1.447, 20.747], [6.031, 7.019, 18.673], [2.494, 6.701, 20.749], [9.445, 0.391, 17.03], [4.248, 5.285, 21.228], [2.901, 5.836, 16.873], [4.25, 6.652, 22.703], [6.442, 8.252, 16.884], [9.497, 9.421, 20.941], [4.249, 3.844, 22.755], [6.29, 0.355, 17.087], [5.999, 9.419, 20.94], [5.977, 1.642, 18.64], [7.805, 0.305, 19.158], [7.681, 5.536, 19.058], [0.748, 1.404, 22.708], [4.395, 4.012, 14.945], [9.556, 6.992, 18.57], [2.498, 2.698, 22.333], [9.398, 3.064, 16.986], [7.747, 9.095, 22.757], [0.745, 9.096, 22.758], [7.804, 8.096, 18.995], [7.132, 4.428, 15.181], [2.526, 6.999, 18.622], [2.497, 7.949, 22.334], [4.249, 9.094, 22.757], [0.748, 3.847, 22.76], [6.114, 3.024, 13.038], [7.748, 1.404, 22.706], [4.249, 8.039, 18.548], [4.247, 1.402, 22.702], [2.498, 4.171, 20.944], [9.498, 1.45, 20.75], [5.998, 7.947, 22.33], [9.497, 7.948, 22.33], [3.812, 0.139, 15.108], [2.203, 8.143, 16.5], [9.455, 8.363, 16.999], [9.399, 5.581, 17.137], [9.778, 2.008, 14.566], [4.442, 7.59, 15.291], [4.386, 9.662, 16.898], [6.465, 6.712, 15.34], [4.568, 7.669, 12.347]]}, "structure_after_r2SCAN": {"cell_angstrom": [10.5, 10.5, 28.0], "elements": "Si Si Si Si O Si O O O O O O O O Si O Si O O O O Si Si O Si O Si Si O Si O Si O O Si O O Si Si O Si O O O Si O Si O O O O O O O O Si O O O Si O O O O O O Si O O O Si O O O O Hf Hf Hf O O Hf O Hf O Hf O O Hf O O Hf Hf O O Hf Hf O O Hf Hf O O O O Hf O O Hf O Hf O O Hf O O O O O O O Hf O O O O Hf Hf O O O O O Hf Hf O O O O O O O O Hf Hf O O O O Ba O Y Y Ba", "tags": "101101010100101010011001100100000010100100011100110111110010110101011110122222222111122111122121111111221112212121212212111211212211122212122222111111111", "positions_angstrom": [[7.058, 10.175, 10.524], [0.029, 0.477, 6.231], [5.827, 2.09, 11.69], [1.257, 0.931, 9.764], [0.359, 4.674, 5.592], [9.73, 2.98, 10.772], [9.82, 3.483, 7.614], [10.399, 1.703, 10.077], [0.684, 6.24, 7.801], [8.537, 9.976, 9.817], [0.181, 1.954, 5.579], [3.672, 9.9, 7.883], [6.617, 9.04, 11.52], [10.15, 7.222, 5.603], [4.462, 4.0, 9.498], [7.643, 7.976, 5.681], [10.459, 5.762, 9.16], [6.54, 6.491, 7.479], [8.519, 3.264, 5.311], [5.967, 10.34, 9.252], [2.723, 9.994, 12.917], [5.299, 6.483, 8.49], [2.772, 0.63, 7.282], [6.026, 5.699, 13.351], [2.704, 0.395, 14.383], [7.267, 3.893, 7.533], [9.726, 9.904, 8.752], [6.132, 4.217, 14.038], [4.418, 3.445, 7.982], [9.18, 8.419, 6.107], [9.658, 9.838, 5.431], [4.358, 3.107, 6.412], [4.987, 6.878, 5.4], [2.139, 1.494, 8.51], [1.693, 4.9, 10.794], [1.559, 10.446, 6.439], [4.646, 1.074, 12.111], [0.732, 6.16, 6.171], [6.57, 6.749, 5.89], [5.03, 7.911, 9.192], [3.713, 6.039, 6.063], [9.44, 8.628, 7.726], [3.912, 6.239, 7.667], [5.126, 2.954, 10.494], [4.611, 9.482, 9.164], [2.011, 4.515, 12.271], [8.556, 4.02, 8.488], [9.779, 0.637, 7.675], [7.076, 1.192, 11.19], [2.82, 0.228, 17.235], [2.232, 6.563, 5.67], [2.203, 1.201, 11.024], [5.416, 5.333, 9.601], [1.327, 10.411, 15.11], [8.394, 3.282, 9.89], [3.327, 6.953, 15.535], [7.074, 5.351, 5.24], [8.817, 5.601, 8.811], [9.726, 3.129, 12.298], [9.993, 3.36, 6.002], [0.968, 6.362, 10.335], [1.06, 2.791, 18.695], [3.708, 4.437, 5.715], [0.707, 9.909, 9.453], [3.584, 1.677, 6.323], [0.308, 4.209, 10.006], [7.146, 3.866, 5.908], [2.954, 4.503, 9.867], [3.717, 9.65, 10.523], [2.48, 1.992, 13.97], [3.343, 0.268, 11.668], [5.812, 2.971, 5.678], [4.722, 0.313, 18.953], [1.134, 6.627, 22.591], [8.137, 6.627, 22.584], [4.637, 0.008, 21.113], [6.386, 2.673, 22.214], [8.136, 0.01, 21.115], [6.386, 4.143, 20.821], [9.889, 6.672, 20.628], [9.886, 2.672, 22.22], [2.866, 3.23, 17.009], [1.084, 9.642, 17.096], [8.128, 2.806, 18.787], [2.687, 4.04, 14.163], [6.388, 6.671, 20.628], [9.887, 4.144, 20.83], [4.656, 4.182, 17.329], [6.33, 5.648, 17.009], [4.61, 5.498, 18.972], [8.229, 9.544, 17.449], [8.137, 5.258, 21.111], [8.132, 3.82, 22.641], [1.236, 5.55, 18.819], [1.137, 5.26, 21.116], [8.061, 4.205, 17.321], [6.34, 3.079, 17.053], [1.233, 8.1, 18.605], [0.949, 4.204, 17.23], [2.884, 1.68, 18.544], [2.834, 6.192, 14.21], [4.606, 2.801, 18.802], [2.883, 1.424, 20.631], [2.885, 9.396, 20.83], [9.854, 1.658, 18.539], [1.093, 4.128, 15.194], [0.98, 0.258, 18.94], [1.134, 0.01, 21.117], [6.388, 1.42, 20.631], [6.41, 6.991, 18.556], [2.883, 6.674, 20.633], [9.804, 0.37, 16.922], [4.636, 5.259, 21.112], [3.284, 5.82, 16.763], [4.638, 6.625, 22.587], [6.842, 8.212, 16.744], [9.885, 9.395, 20.825], [4.637, 3.818, 22.639], [6.656, 0.319, 16.976], [6.387, 9.392, 20.824], [6.349, 1.612, 18.527], [8.183, 0.284, 19.038], [8.049, 5.518, 18.94], [1.136, 1.378, 22.592], [4.701, 4.014, 14.883], [9.938, 6.974, 18.468], [2.886, 2.672, 22.217], [9.762, 3.041, 16.89], [8.135, 9.069, 22.641], [1.133, 9.07, 22.642], [8.175, 8.078, 18.886], [7.441, 4.41, 15.017], [2.915, 6.974, 18.534], [2.885, 7.923, 22.218], [4.637, 9.067, 22.641], [1.136, 3.82, 22.644], [6.262, 3.03, 12.917], [8.136, 1.378, 22.59], [4.63, 8.013, 18.408], [4.636, 1.376, 22.586], [2.886, 4.145, 20.828], [9.886, 1.423, 20.634], [6.387, 7.921, 22.214], [9.885, 7.922, 22.214], [4.146, 0.049, 14.945], [2.552, 8.123, 16.378], [9.85, 8.342, 16.913], [9.77, 5.558, 17.04], [10.106, 1.952, 14.529], [4.8, 7.574, 15.194], [4.755, 9.637, 16.784], [6.834, 6.685, 15.207], [4.626, 7.662, 12.41]]}, "run_times": ["melt and quench of 2 cells with the learned potential PET-MAD, 64 runs (153 atoms): 1,870 to 5,090 s each on 4 vCPUs (AMD EPYC, Intel Xeon).", "r²SCAN relaxation, 128 runs (153 atoms): 103 to 1,250 s each on 16 vCPUs (AMD EPYC, Intel Xeon).", "HSE06 single point, 4 runs (153 atoms): 381 to 768 s each on 16 vCPUs (AMD EPYC, Intel Xeon)."]}